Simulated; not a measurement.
{"material": "amorphous Bi₅₉Nb₄₁ oxide", "nominal_atomic_percent": {"Bi": 20.27, "Nb": 14.09, "O": 65.64}, "how_its_cells_were_made": "The learned potential PET-MAD-S 1.6 cooled 6 melts of about 99 atoms (starting temperature 3700 to 4300 K) at 82 to 94 K/ps, with its pressure corrected to DFT's, to 45% of their starting temperature, and then to 300 K in a few ps. VASP, in r²SCAN+rVV10 without spin, then relaxed each glass's atoms and volume at 0 K. Springs kept the hot anions from pairing. So fast a quench leaves more disorder than a real glass has, and the composition may really crystallise or unmix.", "cell": "Number 5 of 6. One cell's values scatter about the glass's.", "atoms_in_the_cell": {"Bi": 20, "Nb": 14, "O": 65}, "structure": {"method": "A learned potential's quench, last relaxed in r²SCAN+rVV10 by our DFT code.", "cubic_cell_side_angstrom": 11.678, "positions_angstrom": {"Bi": [[7.5, 9.82, 1.37], [4.81, 9.0, 5.29], [5.91, 1.41, 2.78], [10.35, 9.5, 10.04], [5.67, 8.0, 9.15], [11.17, 10.41, 3.32], [7.93, 1.88, 11.31], [0.89, 4.57, 2.62], [8.52, 7.28, 4.55], [11.27, 3.16, 11.1], [11.3, 5.95, 8.02], [8.48, 3.48, 8.15], [2.76, 3.92, 6.16], [11.16, 9.67, 6.58], [2.0, 1.42, 2.29], [5.21, 11.46, 10.8], [8.05, 4.46, 2.13], [10.1, 1.74, 2.62], [5.65, 0.93, 6.52], [4.33, 4.68, 0.83]], "Nb": [[1.44, 7.29, 0.12], [8.99, 6.47, 10.46], [0.04, 1.56, 7.95], [10.05, 7.41, 1.63], [2.86, 5.42, 9.47], [4.76, 2.81, 9.42], [4.51, 8.5, 1.58], [2.28, 9.73, 10.29], [2.53, 8.13, 7.67], [2.03, 7.66, 3.92], [2.4, 0.54, 5.86], [8.02, 10.57, 4.89], [8.47, 11.4, 8.01], [4.98, 5.43, 3.85]], "O": [[2.45, 5.71, 11.58], [3.99, 7.08, 4.37], [1.13, 2.99, 0.98], [0.63, 8.84, 4.24], [10.52, 6.53, 3.09], [10.73, 9.19, 1.71], [9.24, 11.51, 5.86], [7.59, 3.84, 0.22], [2.58, 8.73, 5.89], [4.72, 7.97, 7.17], [0.5, 1.79, 9.74], [10.44, 7.44, 9.36], [8.34, 7.91, 2.52], [0.27, 0.36, 1.91], [0.99, 4.89, 9.2], [7.8, 1.51, 7.6], [5.74, 4.09, 2.59], [4.51, 6.37, 9.75], [3.73, 4.0, 8.1], [1.47, 6.05, 4.52], [0.56, 7.8, 7.27], [1.76, 2.1, 7.12], [1.9, 7.35, 9.78], [8.87, 6.04, 0.65], [6.46, 0.1, 4.42], [7.42, 6.53, 9.59], [11.33, 6.67, 0.26], [4.87, 6.67, 1.71], [4.69, 1.16, 8.55], [7.92, 11.09, 9.72], [5.54, 9.26, 0.04], [8.57, 10.88, 3.08], [2.66, 6.28, 7.6], [9.8, 5.04, 9.52], [1.38, 9.84, 8.63], [3.04, 8.58, 0.18], [3.71, 9.11, 9.13], [1.64, 7.24, 2.05], [0.68, 0.03, 6.66], [3.21, 4.64, 2.63], [1.04, 2.74, 3.68], [9.07, 8.35, 11.29], [10.21, 3.77, 2.23], [3.57, 2.02, 5.4], [6.9, 10.82, 6.86], [4.72, 4.45, 5.35], [3.37, 3.79, 10.45], [6.45, 3.44, 9.19], [5.93, 9.24, 2.63], [3.31, 9.09, 2.9], [3.93, 11.18, 6.36], [3.06, 11.27, 10.98], [7.15, 8.81, 5.18], [9.4, 9.54, 7.91], [9.91, 1.64, 0.5], [9.23, 2.5, 9.79], [6.61, 6.16, 4.15], [7.84, 2.17, 2.51], [5.04, 1.94, 11.14], [1.93, 0.04, 4.18], [10.68, 2.95, 7.4], [0.67, 9.13, 11.2], [6.17, 0.03, 1.17], [9.64, 9.17, 4.86], [10.32, 0.27, 8.3]]}}, "density": {"method": "The volume that VASP's r²SCAN+rVV10 gave after the learned potential's quench.", "known_error": "It was 4% from the measured density (root mean square) in 45 oxide glasses and dense films.", "g_per_cm3": 6.8}, "thermal_conductivity": {"method": "Calculated by the harmonic theory of Allen and Feldman, in r²SCAN+rVV10 without spin, by our plane-wave PAW DFT code. That relaxed the cell's atoms again at its volume, to 0.003 eV/Å, and found its force constants by perturbation theory, at 500 eV and Γ. They were interpolated to 4×4×4 wavevectors, with the long-ranged forces of the Born charges. A mode's diffusivity sums its couplings to the others by the heat flux, and we gave that sum's delta function a Gaussian's standard deviation of 0.92 meV, which is four spacings of the lower half of the modes. The modes have Bose–Einstein statistics, and the structure is frozen at every temperature. Anharmonicity, the long free paths of sound waves, any electrons' heat and a film's interfaces are left out.", "known_error": "It usually reads low, and it failed its check on films. For about 55 bulk oxide glasses at room temperature, it gave a median 0.8 of the measured value, and 0.65 to 1.1 for eight in ten. About a quarter of those were measured as diffusivities, which we multiplied by our own heat capacities. For 19 oxide and nitride films the median was 0.8 too, but that range was 0.5 to 1.6, and it predicted the changes between one laboratory's films no better than assuming none. In–Zn and In–Ga–Zn oxides read 0.45 to 0.75, and no oxide of Hf or Zr could be checked. Other temperatures are nearly unchecked, and the cold values can be much lower still, as Si₃N₄'s was at 100 K.", "at_300_k_w_per_m_k": 0.545, "along_x_y_and_z_at_300_k_w_per_m_k": [0.608, 0.512, 0.516], "by_temperature_w_per_m_k": {"100 K": 0.289, "150 K": 0.386, "200 K": 0.457, "250 K": 0.508, "300 K": 0.545, "400 K": 0.591, "500 K": 0.617, "600 K": 0.632}}, "dielectric_response": {"method": "Perturbation theory in r²SCAN+rVV10 by our DFT code, on a shifted 2×2×2 mesh, with the ions' part from the harmonic modes at Γ. One soft mode can dominate that part in a cell.", "known_error": "These weren't themselves checked against measurements. In 356 oxide cells both constants were a median 2% above those of a method in VASP, whose static constant erred by about 25% against measured oxides. That one was 1.6 to 1.8 times too high for five of nine films with much La or Zr, and only 0.4 to 0.6 of the four highest measured constants, those of Nb₂O₅, SrTa₂O₆, LaLuO₃ and a bismuth borate.", "electronic_dielectric_constant": 4.9, "static_dielectric_constant": 32.1, "mean_born_charges_e": {"Bi": 4.21, "Nb": 5.72, "O": -2.53}}, "run_times": ["r²SCAN+rVV10 relaxation, perturbation theory with a field and Allen–Feldman sums in our DFT code (99 atoms): 877 s on 16 vCPUs (AMD EPYC)."]}